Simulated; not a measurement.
{"formula": "Ba2TeSe2", "space_group": "I4/mmm", "property": "band gap", "method": {"name": "HSE06, without phonons or spin–orbit coupling, but for the values that name the coupling", "program": "dft", "known_error": "In our tests on 150 semiconductors to which it gave 1 to 4 eV, HSE06 missed the measured gap by 0.3 eV on average, and was up to about 1 eV too narrow in ionic ones."}, "notes": ["HSE06's band edges were sought on its k-mesh, at points where the ground state's bands lie at or near their edges, and where its own levels pointed to a narrower gap. So a place that symmetry doesn't fix is usually taken from those bands, and is only rough.", "The change that spin–orbit coupling makes to the gap is from HSE06 made self-consistent with it.", "In our tests on 16 gaps under 4 eV, HSE06 with the coupling was 0.2 eV narrower than measured on average, and it can be 1 eV narrower in an ionic crystal.", "Coordinates of k are in the reciprocal axes of the conventional cell."], "structure": {"cell": {"a": 4.527, "c": 16.624}, "sites": [["Ba", "4e", 0, 0, 0.3676], ["Te", "2a", 0, 0, 0], ["Se", "4e", 0, 0, 0.1709]], "relaxed_in": "r²SCAN+rVV10", "starting_structure": "a calculated one from the Alexandria database"}, "values": {"band_gap_eV": 1.97, "gap_type": "indirect", "valence_top_at": "near k = (0.4, 0, 0)", "conduction_bottom_at": "zone-boundary point k = (0, 0, 1)", "least_direct_gap_eV": 2.35, "least_direct_gap_at": "near k = (0, 0, 0.33)", "band_gap_with_spin_orbit_eV": 1.86, "least_direct_gap_with_spin_orbit_eV": 2.15}, "ground_state": {"method": "r²SCAN+rVV10", "program": "dft", "energy_above_hull_meV_per_atom": 30, "band_gap_eV": 1.52, "band_gap_with_spin_orbit_eV": 1.43, "magnetic_order": "none"}, "run_times": {"this_property": ["HSE06 single point with band energies, 2 runs (5 atoms): 10 s (25 k-points, bands at 2 k-points) and 17 s (75 k-points, bands at 6 k-points) on 16 vCPUs (AMD EPYC).", "HSE06+SOC single point with band energies (5 atoms, 25 k-points, bands at 2 k-points): 41 s on 16 vCPUs (AMD EPYC).", "Together these used 18 vCPU-minutes."]}}